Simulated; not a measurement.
{"formula": "RbNbOBr2Cl2", "space_group": "C2", "property": "electric field gradients and quadrupole couplings", "method": {"name": "r²SCAN+rVV10", "program": "dft", "known_error": "In our tests on 74 crystals, 83 quadrupole couplings of various elements lay typically 10% from the measured ones, and within 25% four times in five, though small ones can be far off."}, "notes": ["The gradients are for atoms at rest. Vzz is the tensor's principal value of largest size. A coupling is the size of eQVzz/h, for the isotope's tabulated quadrupole moment Q (Stone, IAEA, INDC(NDS)-0833, 2021).", "The remaining notes are on the crystal's structure and ground state.", "The gap of a halide in r²SCAN+rVV10 is typically 25 to 35% too narrow, by our tests."], "caution": "The crystal's structure or ground state is in some doubt; see the notes after the results.", "structure": {"cell": {"a": 12.51, "b": 4.024, "c": 7.73, "beta": 109.05}, "sites": [["Rb", "2a", 0, 0, 0], ["Nb", "2b", 0, 0.4329, 0.5], ["O", "2b", 0, 0.9969, 0.5], ["Br", "4c", 0.1583, 0.5062, 0.8062], ["Cl", "4c", 0.1351, 0.5052, 0.3449]], "relaxed_in": "r²SCAN+rVV10", "starting_structure": "a calculated one from the Open Quantum Materials Database"}, "values": {"sites": {"Rb": {"Vzz_1e21_V_per_m2": 2.4, "asymmetry": 0.51, "isotope": "87Rb", "quadrupole_coupling_size_MHz": 7.73, "highest_NQR_line_MHz": 4.03}, "Nb": {"Vzz_1e21_V_per_m2": -11.9, "asymmetry": 0.53, "isotope": "93Nb", "quadrupole_coupling_size_MHz": 92.4, "highest_NQR_line_MHz": 15.1}, "O": {"Vzz_1e21_V_per_m2": -1.76, "asymmetry": 0.58, "isotope": "17O", "quadrupole_coupling_size_MHz": 1.09, "highest_NQR_line_MHz": 0.309}, "Br": {"Vzz_1e21_V_per_m2": 20.4, "asymmetry": 0.36, "isotope": "79Br", "quadrupole_coupling_size_MHz": 152, "highest_NQR_line_MHz": 77.8}, "Cl": {"Vzz_1e21_V_per_m2": 8.27, "asymmetry": 0.49, "Vzz_axis": "towards a neighbouring Nb", "isotope": "35Cl", "quadrupole_coupling_size_MHz": 16.3, "highest_NQR_line_MHz": 8.49}}}, "ground_state": {"method": "r²SCAN+rVV10", "program": "dft", "energy_above_hull_meV_per_atom": 3, "magnetic_order": "none"}, "notes_on_the_results": {"notes": ["By Löwdin's projections, Cl's p orbital along the axis of Vzz holds 1.71 electrons, and the two across it 1.86 each on average. These counts move charge from anions to cations, so they compare only between sites with like neighbours, and to about 0.03 electron. In our tests an imbalance of under 0.2 electron followed the gradient poorly.", "The remaining notes are on the crystal's structure and ground state.", "The crystal's strongest bonds, judged by their lengths, formed layers before its relaxation, and now form a three-dimensional network."]}, "run_times": {"this_property": ["r²SCAN+rVV10 single point with electric field gradients (7 atoms, 225 k-points): 33 s on 4 vCPUs (Intel Xeon).", "r²SCAN+rVV10 single point (7 atoms, 225 k-points): 48 s on 4 vCPUs (Intel Xeon).", "Together these used 5.4 vCPU-minutes."]}}